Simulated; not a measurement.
{"formula": "V2O3F3", "space_group": "Cm", "property": "effective masses", "method": {"name": "r²SCAN+U+rVV10 without spin–orbit coupling or phonons, as the bare bands' conductivity masses, averaged over each edge's carriers at 300 K", "program": "The DFT code and BoltzTraP2 26.3.1"}, "notes": ["A carrier's mass is the harmonic mean over directions.", "The distance to the next band is the least at one k-point, among the states within 0.1 eV of the edge.", "The moments are held in their order, which a real crystal may have lost at 300 K. Another order, even of nearly the same energy, can halve or double a heavy mass.", "Values are capped at 50 mₑ. A heavier mass is only rough, and the interpolation's noise can make it far too light.", "These masses can depend strongly on the U, and with the same U two codes differed by a quarter in one of our tests. Real carriers in such a crystal may hop as small polarons, which are left out.", "The remaining notes are on the crystal's structure and ground state.", "r²SCAN+U+rVV10 can choose the wrong magnetic order, or give one to a crystal that really has none.", "A U can give moments to a compound with one d electron that really has none, as it does the metal SrVO₃, and VO₂, whose ions really pair."], "caution": "Some of these results are doubtful; see the notes after them.", "values": {"electron_mass_mₑ": 1.9, "electron_masses_by_direction_mₑ": {"at 19° from a": 0.88, "at 19° from the normal to the ab plane": 2.1, "along b": "over 50"}, "electron_mass_within_layers_mₑ": 1.2, "electron_density_of_states_mass_mₑ": 3.3, "effective_density_of_conduction_states_at_300_K_per_cm3": 1.5e+20, "distance_to_the_next_conduction_band_of_its_spin_eV": 0.25, "hole_mass_mₑ": 5.5, "hole_masses_by_direction_mₑ": {"at 4° from [101]": 2.0, "at 5° from [10−1]": 30, "along b": "over 50"}, "hole_mass_within_layers_mₑ": 3.7, "hole_density_of_states_mass_mₑ": 9.0, "effective_density_of_valence_states_at_300_K_per_cm3": 6.8e+20, "distance_to_the_next_valence_band_of_its_spin_eV": 1.71}, "structure": {"cell": {"a": 4.739, "b": 8.485, "c": 4.72, "beta": 103.83}, "sites": [["V", "2a", 0, 0, 0], ["V", "2a", 0.4847, 0, 0.4322], ["O", "2a", 0.6998, 0, 0.2054], ["O", "4b", 0.1881, 0.1451, 0.1917], ["F", "2a", 0.1958, 0, 0.696], ["F", "4b", 0.2049, 0.3582, 0.7127]], "relaxed_in": "r²SCAN+U+rVV10 (U = 1 eV on V)", "starting_structure": "a calculated one from the Alexandria database"}, "ground_state": {"method": "r²SCAN+U+rVV10", "program": "dft", "energy_above_hull_meV_per_atom": 77, "magnetic_order": "antiferromagnetic", "kind_of_order_is_decided_in_this_method": false}, "notes_on_the_results": {"notes": ["Electrons: 0.88 mₑ at 19° from a, 2.12 at 19° from the normal to the ab plane and 530 along b, with a harmonic mean of 1.87. Within the layers the mass runs from 0.88 mₑ at 19° from a to 2.12 at 19° from the normal to the ab plane, with a harmonic mean of 1.25. Their density-of-states mass, with all bands and valleys, is 3.26 mₑ. At the edge's own wavevector, the next band of its spin lies 0.26 eV higher. Among the states within 0.1 eV of the edge, that vertical distance falls to about 0.25 eV.", "Holes: 1.98 mₑ at 4° from [101], 30.3 at 5° from [10−1] and 120 along b, with a harmonic mean of 5.50. Within the layers the mass runs from 1.98 mₑ at 4° from [101] to 30.3 at 5° from [10−1], with a harmonic mean of 3.72. Their density-of-states mass, with all bands and valleys, is 9.01 mₑ. At the edge's own wavevector, the next band of its spin lies 1.90 eV lower. Among the states within 0.1 eV of the edge, that vertical distance falls to about 1.71 eV.", "The gap of these bands, 1.14 eV, is well under HSE06's, 2.65, but HSE06 can overstate the gaps of such compounds, so either may be the nearer.", "The magnetic cell is twice as large as the crystal's primitive cell. That folds the bands, so the next band can be the same one, brought from another wavevector.", "The remaining notes are on the crystal's structure and ground state.", "The crystal's relaxation began in space group P1 with 8 atoms in the primitive cell, and ended within 0.03 Å of the higher symmetry of space group Cm.", "Another structure of this formula, one from the Materials Project in space group P1, lies 65 meV per atom below the crystal.", "The magnetic order is undecided, since the lowest states are too close to rank with confidence."], "on_the_method": {"known_error": "We have no test on magnets or on bands as narrow as its holes', whose masses depend strongly on the functional and the U, and whose real carriers often hop as small polarons."}}, "run_times": {"this_property": ["r²SCAN+U+rVV10 single point with band energies, 5 runs (16 atoms, 224 k-points, spin-polarised): from 22 s (bands at 93 k-points) to 69 s (bands at 320 k-points) on 16 vCPUs (AMD EPYC), summing to 3.5 min.", "BoltzTraP2, band interpolation and Boltzmann transport (16 atoms, 6 bands, 614 irreducible k-points): 6 s on 4 vCPUs (AMD EPYC).", "Together these used 57 vCPU-minutes."]}}